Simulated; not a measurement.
{"material": "Sn(100) on Re-ended ReB₂(0001) (rhenium diboride structure)", "family": "metal films on borides", "design": {"metal": "Sn(100)", "substrate": "ReB2(0001):Re"}, "interface": "Sn(100) on Re-ended ReB₂(0001) (rhenium diboride structure)", "metal_structure": "β-tin", "model": "A clean film on a clean face, at 0 K. It is strained to a common cell with at least six of its atoms to a layer, and never to a smaller one or a multiple of that, even where the two lattices match, so it usually meets the face at many different sites. The work of adhesion is the work to part them, or twice the metal's surface energy if that is less. The contact angle follows from it by the Young–Dupré equation.", "method": "r²SCAN+rVV10 with PAW at 450 eV, in the DFT code. The learned potential PET-MAD searched for the face's reconstruction and the film's placing, and DFT relaxed the lowest that it found, with the ceramic's lower half held and the film's outer layers rigid. There is no dipole correction. Each material's crystal and surface energy, and an insulator's band edges, were calculated once beforehand, and aren't among this design's timed runs.", "check_against_measurements": {"summary": "The work of adhesion was compared with published wetting, mostly read at second hand (Samsonov 1973, Passerone 2006 and 2007, and others). Nearly all is of liquid drops, whose works were divided by 0.78, the median ratio of the liquids' measured tensions to the calculated surface energies. On 18 pairs, changes were 1.21 J/m² off, against 1.36 for predicting none. All 18 were calculated to wet fully, though 13 were measured at over 90°, perhaps on oxidised faces. Each value is then twice the metal's surface energy, whatever the substrate. With one disputed pair, Cu on TiB₂, the method is no better than predicting no change. The height is unchecked. Those pairs are all on TiB₂, ZrB₂ and HfB₂, so the other borides are unchecked, as are films of Sb, Bi and compounds.", "properties": {"work of adhesion": {"bar": "missed, with an error in a change of 1.21 J/m² where at most 0.45 was allowed, and 55% of signs right where 80% were needed", "least_change_taken_as_resolved": "1.3 J/m²"}}}, "warnings": ["This face's ending names its highest atoms, or an ionic crystal's highest cation, which needn't make up its whole outer plane."], "caution": "Some of these results are doubtful; see the notes after them.", "work_of_adhesion_J_per_m2": 1.19, "work_to_part_J_per_m2": 3.15, "work_to_part_before_sides_relax_J_per_m2": 3.35, "work_to_part_by_PET_MAD_J_per_m2": 3.2, "given_back_as_sides_relax_J_per_m2": {"film": 0.15, "ceramic": 0.05}, "contact_angle_degrees": 0, "metal_surface_energy_J_per_m2": 0.59, "ceramic_surface_energy_mean_of_both_faces_J_per_m2": 4.27, "first_layer_above_highest_ceramic_atom_angstrom": 2.28, "first_layer_to_nearest_ceramic_atom": {"Sn–Re": {"least_angstrom": 2.72, "mean_angstrom": 2.75, "film_atoms": 6, "film_atoms_near_the_least": 6, "near_means_within_angstrom": 0.35}, "Sn–B": {"least_angstrom": 3.73, "mean_angstrom": 3.89, "film_atoms": 6, "film_atoms_near_the_least": 6, "near_means_within_angstrom": 0.35}}, "in_the_top_angstrom_of_a_cell_of_the_bare_face": "1 Re", "area_angstrom2": 58.2, "film_principal_strains": [0.0604, -0.0124], "angle_as_laid_between_film_shortest_in_plane_bond_and_face_shortest_repeat_degrees": 16.1, "k_mesh": [4, 3, 1], "crystals": ["ReB₂ is indexed in P63/mmc, with a = 2.897 Å, c = 7.457 Å, as DFT relaxed it. It started from the Crystallography Open Database's entry 2310090, which PET-MAD relaxed first."], "structure_relaxed_by_PET_MAD": {"cell_angstrom": [[-2.897, -5.018, 0.0], [8.692, -5.018, 0.0], [0.0, 0.0, 34.949]], "elements": ["Re", "Re", "Re", "Re", "Re", "Re", "Re", "Re", "B", "B", "B", "B", "B", "B", "B", "B", "B", "B", "B", "B", "B", "B", "B", "B", "Re", "Re", "Re", "Re", "Re", "Re", "Re", "Re", "B", "B", "B", "B", "B", "B", "B", "B", "B", "B", "B", "B", "B", "B", "B", "B", "Re", "Re", "Re", "Re", "Re", "Re", "Re", "Re", "B", "B", "B", "B", "B", "B", "B", "B", "B", "B", "B", "B", "B", "B", "B", "B", "Re", "Re", "Re", "Re", "Re", "Re", "Re", "Re", "B", "B", "B", "B", "B", "B", "B", "B", "B", "B", "B", "B", "B", "B", "B", "B", "Sn", "Sn", "Sn", "Sn", "Sn", "Sn", "Sn", "Sn", "Sn", "Sn", "Sn", "Sn", "Sn", "Sn", "Sn", "Sn", "Sn", "Sn", "Sn", "Sn", "Sn", "Sn", "Sn", "Sn"], "positions_angstrom": [[7.241, -5.857, 18.329], [5.795, -8.396, 18.302], [-0.04, -3.329, 18.288], [2.885, -3.378, 18.301], [1.467, -0.857, 18.286], [1.452, -5.859, 18.331], [4.371, -5.829, 18.297], [5.799, -3.32, 18.294], [5.794, -6.701, 16.879], [7.233, -4.183, 16.874], [-1.453, -4.196, 16.872], [1.434, -4.184, 16.876], [0.005, -1.674, 16.874], [2.902, -1.69, 16.873], [2.904, -6.677, 16.869], [4.35, -4.174, 16.864], [7.24, -5.856, 16.149], [5.79, -8.369, 16.144], [-0.006, -3.349, 16.14], [2.896, -3.352, 16.143], [1.449, -0.844, 16.138], [1.448, -5.858, 16.148], [4.351, -5.852, 16.14], [5.794, -3.34, 16.138], [5.797, -6.694, 14.631], [7.242, -4.184, 14.629], [-1.451, -4.185, 14.625], [1.446, -4.185, 14.631], [-0.002, -1.673, 14.626], [2.9, -1.678, 14.63], [2.899, -6.688, 14.628], [4.347, -4.181, 14.625], [7.242, -5.856, 13.112], [5.793, -8.366, 13.112], [-0.002, -3.347, 13.112], [2.895, -3.348, 13.112], [1.447, -0.839, 13.111], [1.447, -5.856, 13.112], [4.346, -5.855, 13.111], [5.794, -3.346, 13.111], [5.793, -6.692, 12.398], [7.242, -4.183, 12.397], [-1.45, -4.183, 12.396], [1.447, -4.183, 12.398], [-0.002, -1.674, 12.397], [2.896, -1.674, 12.397], [2.896, -6.691, 12.397], [4.344, -4.182, 12.396], [7.243, -5.855, 10.878], [5.794, -8.364, 10.878], [0.0, -3.346, 10.878], [2.897, -3.346, 10.878], [1.449, -0.836, 10.878], [1.449, -5.855, 10.878], [4.346, -5.855, 10.878], [5.794, -3.346, 10.878], [5.795, -6.691, 9.368], [7.243, -4.182, 9.368], [-1.448, -4.182, 9.368], [1.449, -4.182, 9.368], [0.0, -1.673, 9.368], [2.898, -1.673, 9.368], [2.898, -6.691, 9.368], [4.346, -4.182, 9.368], [7.244, -5.855, 8.676], [5.795, -8.364, 8.676], [0.0, -3.346, 8.676], [2.898, -3.346, 8.676], [1.449, -0.837, 8.676], [1.449, -5.855, 8.676], [4.346, -5.855, 8.676], [5.795, -3.346, 8.676], [5.795, -6.692, 7.167], [7.244, -4.182, 7.167], [-1.448, -4.182, 7.167], [1.45, -4.182, 7.167], [0.001, -1.673, 7.167], [2.898, -1.673, 7.167], [2.898, -6.692, 7.167], [4.347, -4.182, 7.167], [5.795, -5.019, 5.5], [4.347, -7.528, 5.5], [-1.448, -2.51, 5.5], [1.45, -2.51, 5.5], [0.001, -0.001, 5.5], [0.001, -5.019, 5.5], [2.898, -5.019, 5.5], [4.347, -2.51, 5.5], [4.347, -5.856, 5.547], [5.796, -3.346, 5.547], [5.796, -8.364, 5.547], [0.001, -3.346, 5.547], [7.244, -5.856, 5.547], [1.45, -0.837, 5.547], [1.45, -5.856, 5.547], [2.898, -3.346, 5.547], [1.18, -4.127, 20.627], [3.169, -6.69, 20.626], [7.081, -7.587, 20.676], [2.91, -1.827, 20.655], [5.636, -4.766, 20.643], [8.868, -5.23, 20.641], [0.758, -0.815, 23.547], [3.668, -2.566, 23.561], [6.525, -4.256, 23.51], [0.333, -3.915, 23.537], [3.158, -5.673, 23.494], [6.048, -7.274, 23.569], [0.872, -4.31, 26.515], [3.769, -5.983, 26.515], [6.666, -7.655, 26.515], [3.044, -2.219, 26.515], [5.942, -3.892, 26.515], [8.839, -5.564, 26.515], [0.872, -0.964, 29.449], [3.769, -2.637, 29.449], [6.666, -4.31, 29.449], [0.147, -3.892, 29.449], [3.044, -5.565, 29.449], [5.942, -7.237, 29.449]]}, "structure_relaxed_by_DFT": {"cell_angstrom": [[-2.897, -5.018, 0.0], [8.692, -5.018, 0.0], [0.0, 0.0, 34.949]], "elements": ["Re", "Re", "Re", "Re", "Re", "Re", "Re", "Re", "B", "B", "B", "B", "B", "B", "B", "B", "B", "B", "B", "B", "B", "B", "B", "B", "Re", "Re", "Re", "Re", "Re", "Re", "Re", "Re", "B", "B", "B", "B", "B", "B", "B", "B", "B", "B", "B", "B", "B", "B", "B", "B", "Re", "Re", "Re", "Re", "Re", "Re", "Re", "Re", "B", "B", "B", "B", "B", "B", "B", "B", "B", "B", "B", "B", "B", "B", "B", "B", "Re", "Re", "Re", "Re", "Re", "Re", "Re", "Re", "B", "B", "B", "B", "B", "B", "B", "B", "B", "B", "B", "B", "B", "B", "B", "B", "Sn", "Sn", "Sn", "Sn", "Sn", "Sn", "Sn", "Sn", "Sn", "Sn", "Sn", "Sn", "Sn", "Sn", "Sn", "Sn", "Sn", "Sn", "Sn", "Sn", "Sn", "Sn", "Sn", "Sn"], "positions_angstrom": [[7.241, -5.849, 18.307], [5.794, -8.399, 18.282], [-0.041, -3.332, 18.266], [2.886, -3.38, 18.281], [1.47, -0.855, 18.262], [1.448, -5.852, 18.318], [4.386, -5.813, 18.276], [5.788, -3.313, 18.271], [5.796, -6.7, 16.859], [7.229, -4.178, 16.852], [-1.459, -4.192, 16.847], [1.432, -4.18, 16.855], [-0.002, -1.667, 16.85], [2.907, -1.688, 16.851], [2.908, -6.666, 16.854], [4.352, -4.166, 16.84], [7.24, -5.853, 16.128], [5.789, -8.368, 16.122], [-0.008, -3.344, 16.112], [2.894, -3.352, 16.124], [1.454, -0.845, 16.112], [1.45, -5.853, 16.129], [4.355, -5.846, 16.116], [5.794, -3.328, 16.114], [5.8, -6.69, 14.613], [7.239, -4.187, 14.61], [-1.454, -4.184, 14.606], [1.445, -4.184, 14.613], [-0.004, -1.668, 14.608], [2.904, -1.676, 14.612], [2.898, -6.682, 14.613], [4.351, -4.178, 14.601], [7.243, -5.854, 13.101], [5.792, -8.364, 13.104], [-0.002, -3.345, 13.104], [2.898, -3.347, 13.106], [1.449, -0.837, 13.105], [1.448, -5.853, 13.105], [4.349, -5.852, 13.105], [5.794, -3.343, 13.104], [5.794, -6.692, 12.38], [7.242, -4.181, 12.379], [-1.449, -4.182, 12.377], [1.448, -4.182, 12.382], [0.001, -1.673, 12.378], [2.898, -1.674, 12.382], [2.898, -6.688, 12.382], [4.347, -4.181, 12.377], [7.243, -5.855, 10.878], [5.794, -8.364, 10.878], [0.0, -3.346, 10.878], [2.897, -3.346, 10.878], [1.449, -0.836, 10.878], [1.449, -5.855, 10.878], [4.346, -5.855, 10.878], [5.794, -3.346, 10.878], [5.795, -6.691, 9.368], [7.243, -4.182, 9.368], [-1.448, -4.182, 9.368], [1.449, -4.182, 9.368], [0.0, -1.673, 9.368], [2.898, -1.673, 9.368], [2.898, -6.691, 9.368], [4.346, -4.182, 9.368], [7.244, -5.855, 8.676], [5.795, -8.364, 8.676], [0.0, -3.346, 8.676], [2.898, -3.346, 8.676], [1.449, -0.837, 8.676], [1.449, -5.855, 8.676], [4.346, -5.855, 8.676], [5.795, -3.346, 8.676], [5.795, -6.692, 7.167], [7.244, -4.182, 7.167], [-1.448, -4.182, 7.167], [1.45, -4.182, 7.167], [0.001, -1.673, 7.167], [2.898, -1.673, 7.167], [2.898, -6.692, 7.167], [4.347, -4.182, 7.167], [5.795, -5.019, 5.5], [4.347, -7.528, 5.5], [-1.448, -2.51, 5.5], [1.45, -2.51, 5.5], [0.001, -0.001, 5.5], [0.001, -5.019, 5.5], [2.898, -5.019, 5.5], [4.347, -2.51, 5.5], [4.347, -5.856, 5.547], [5.796, -3.346, 5.547], [5.796, -8.364, 5.547], [0.001, -3.346, 5.547], [7.244, -5.856, 5.547], [1.45, -0.837, 5.547], [1.45, -5.856, 5.547], [2.898, -3.346, 5.547], [1.168, -4.144, 20.599], [3.214, -6.694, 20.57], [7.057, -7.582, 20.622], [2.917, -1.854, 20.615], [5.624, -4.728, 20.598], [8.85, -5.234, 20.6], [0.857, -1.021, 23.377], [3.819, -2.689, 23.37], [6.685, -4.364, 23.372], [0.15, -3.964, 23.373], [3.032, -5.612, 23.337], [5.898, -7.233, 23.373], [0.848, -4.352, 26.26], [3.745, -6.025, 26.26], [6.642, -7.697, 26.26], [3.021, -2.261, 26.26], [5.918, -3.934, 26.26], [8.815, -5.606, 26.26], [0.848, -1.006, 29.194], [3.745, -2.679, 29.194], [6.642, -4.352, 29.194], [0.123, -3.934, 29.194], [3.021, -5.606, 29.194], [5.918, -7.279, 29.194]]}, "work_of_adhesion_is_capped": "The calculated work to part is larger than the metal's own work of cohesion, so the work of adhesion is the latter. The work to part is the interface's, and a margin of under about 0.1 J/m² doesn't settle which would break first.", "notes_on_the_results": {"warnings": ["The first layer's atoms have moved sideways against one another by 0.6 Å in rms, so that layer has turned or rearranged under the rest of the film, and the results are for that structure. In PET-MAD this placing takes 3.20 J/m² to part, against a median of 3.20 for all 16."]}, "run_times": ["search of a film's placings with PET-MAD (120 atoms): 61 s on 16 vCPUs (AMD EPYC).", "r²SCAN+rVV10 relaxation of a slab, 5 runs (24 to 120 atoms): 88 to 382 s each on 16 vCPUs (Intel Xeon)."]}